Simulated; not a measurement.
{"material": "amorphous Si₆₅Al₂₅B₁₀ oxynitride with 50% N", "family": "silicate glasses and oxynitrides", "design": {"base": "Si", "second": "B", "second_percent": 10, "third": "Al", "third_percent": 25, "fourth": null, "fourth_percent": 0, "nitrogen": 50}, "nominal_atomic_percent": {"Al": 10.16, "B": 4.07, "N": 29.67, "O": 29.67, "Si": 26.42}, "method": "One cell of this glass, which learned potentials quenched from the melt and DFT then relaxed. One cell's values scatter about the glass's. Springs kept the hot anions from pairing. So fast a quench leaves more disorder than a real glass has, and the composition may really crystallise or unmix. VASP then calculated the cells in r²SCAN+rVV10 at one k-point, without spin. A cell counts as relaxed if no force is over 0.15 eV/Å. A learned potential proposes how the ions follow a strain or a field, and directions in which it slides are pinned. That can leave one cell's modulus a fifth too high. The moduli are Voigt's averages, an upper bound. Neighbours are counted within 1.32 times the cation's usual distance to its three nearest anions, and their means are over the cations. The mean bond length averages each kind of bond's median. The formation energy is from the elements' crystals and molecules, whose runs had their own cutoff and k-meshes, with no correction. The electrons' responses are plain r²SCAN's. The spectrum is of independent electrons on a finer mesh, with the empty bands raised by HSE06's shift. Tauc's line is fitted where α is 30,000 to 200,000 per cm, and no gap is given where it ends well below the cells' lowest transitions. The index is at 633 nm, from ε∞ in a finite field, with that spectrum's dispersion.", "check_against_measurements": {"summary": "Against measurements on dense films and bulk glasses of oxides and oxynitrides, this method's mean error, and its root-mean-square error in a change, were: density 1% low and 5% (45 cases); Young's modulus 18% low and 21% (29 cases); index 1% high and 3% (34 cases); dielectric constant κ 3% low and 37% (76 cases); Tauc gap 13% low and 23% (31 cases, and 1 with no value). Over amorphous materials of all sorts, they were 1% high and 2% for 50 bond lengths, and 1% high and 13% for 53 coordination numbers. No formation energy or thermal conductivity was compared.", "properties": {"density": {"bar": "met", "least_change_taken_as_resolved": "12%"}, "Young's modulus": {"bar": "missed, with an error in a change of 21% (23% among films), against a bar of 11% and 64% for predicting no change", "least_change_taken_as_resolved": "26%"}, "refractive index": {"bar": "missed, with an error in a change of 4.1% among films, against a bar of 3.5% and 19% for predicting no change", "least_change_taken_as_resolved": "7%"}, "dielectric constant κ": {"bar": "missed, with an error in a change of 37% (45% among films), against a bar of 15% and 90% for predicting no change", "least_change_taken_as_resolved": "57%"}, "Tauc gap": {"bar": "missed, with an error in a change of 23%, against a bar of 9% and 39% for predicting no change", "least_change_taken_as_resolved": "26%"}, "mean bond length": {"bar": "missed, with an error in a change of 2.7% among films, against a bar of 2% and 22% for predicting no change", "least_change_taken_as_resolved": "4%"}, "mean coordination number": {"bar": "missed, with an error in a change of 13% (15% among films), against a bar of 10% and 69% for predicting no change", "least_change_taken_as_resolved": "17%"}}}, "caution": "Some of these results are doubtful; see the notes after them.", "atoms_in_the_cell": {"Al": 10, "B": 4, "N": 30, "O": 30, "Si": 27}, "density_g_per_cm3": 2.79, "youngs_modulus_gpa": 150.217, "mean_coordination": 3.902, "mean_bond_length_angstrom": 1.706, "formation_energy_ev_per_atom": -1.962, "bulk_modulus_gpa": 101.825, "shear_modulus_gpa": 59.889, "failures": [], "structure_from_the_learned_potential": {"cubic_cell_side_angstrom": 10.582, "positions_angstrom": {"Al": [[7.429, 0.498, 8.719], [2.201, 7.967, 8.396], [4.81, 1.802, 8.456], [5.818, 7.27, 1.597], [8.475, 7.301, 1.903], [7.547, 8.077, 9.365], [4.855, 3.103, 2.251], [6.33, 7.079, 4.316], [8.81, 1.303, 2.01], [4.618, 3.468, 5.094]], "B": [[6.135, 7.223, 7.152], [3.113, 2.204, 0.479], [6.027, 4.481, 0.045], [4.007, 3.989, 9.539]], "N": [[7.34, 4.439, 9.979], [3.316, 9.445, 8.549], [5.969, 8.011, 8.382], [8.881, 2.851, 0.992], [0.335, 8.204, 8.041], [0.538, 5.402, 8.479], [3.036, 6.938, 7.094], [8.849, 6.787, 9.124], [5.755, 0.155, 7.783], [8.874, 9.979, 3.965], [0.361, 2.786, 7.289], [8.494, 9.649, 9.083], [8.491, 2.379, 8.559], [3.98, 2.588, 9.95], [3.156, 7.497, 4.246], [9.728, 5.659, 6.585], [5.186, 1.232, 2.134], [7.005, 8.067, 2.859], [7.644, 1.113, 6.219], [7.819, 3.836, 5.8], [6.121, 10.173, 4.401], [4.791, 1.565, 5.083], [6.798, 1.509, 10.24], [3.001, 4.577, 8.671], [10.409, 0.38, 1.827], [7.262, 7.088, 0.464], [8.179, 1.943, 3.631], [3.077, 3.094, 1.665], [2.62, 5.861, 2.023], [5.471, 7.42, 5.867]], "O": [[2.161, 6.901, 10.041], [9.846, 8.257, 2.149], [3.74, 9.473, 6.001], [4.975, 4.892, 9.874], [6.054, 2.801, 7.679], [0.584, 9.89, 10.031], [4.456, 4.531, 6.439], [3.499, 10.14, 3.398], [8.466, 4.466, 3.158], [10.243, 1.258, 5.212], [9.238, 5.629, 1.102], [3.584, 4.473, 3.994], [7.403, 10.521, 1.781], [5.509, 9.898, 10.372], [3.436, 1.399, 7.479], [2.353, 1.029, 0.498], [0.43, 4.051, 2.475], [5.202, 6.319, 3.058], [1.828, 4.683, 6.195], [0.196, 1.853, 10.044], [4.38, 7.522, 0.718], [1.301, 4.468, 0.231], [7.816, 6.316, 4.708], [5.951, 3.601, 3.827], [10.318, 0.497, 7.863], [2.243, 8.485, 1.778], [1.664, 0.132, 6.374], [5.911, 4.1, 1.309], [1.01, 9.347, 3.828], [7.104, 6.213, 7.185]], "Si": [[1.771, 5.283, 9.543], [3.585, 5.996, 3.436], [4.792, 0.512, 3.673], [10.268, 9.615, 2.918], [3.083, 10.46, 7.147], [6.061, 0.526, 0.836], [8.711, 0.902, 4.824], [7.515, 2.688, 7.031], [7.323, 9.661, 3.307], [8.109, 5.542, 6.08], [0.787, 0.612, 0.42], [10.153, 9.536, 8.795], [2.493, 8.871, 3.363], [3.828, 7.829, 5.849], [1.906, 4.299, 1.741], [7.583, 3.454, 4.081], [7.868, 2.839, 10.213], [3.152, 5.218, 7.062], [0.434, 4.53, 6.996], [10.087, 6.675, 8.018], [10.158, 2.038, 8.601], [2.84, 7.211, 0.985], [5.984, 0.534, 5.917], [0.54, 1.23, 6.521], [8.206, 5.84, 10.316], [9.477, 4.162, 1.921], [5.037, 9.395, 8.774]]}}, "structure_relaxed_by_dft": {"cubic_cell_side_angstrom": 10.548, "positions_angstrom": {"Al": [[7.398, 0.51, 8.689], [2.184, 7.944, 8.372], [4.781, 1.797, 8.421], [5.784, 7.248, 1.575], [8.448, 7.254, 1.894], [7.519, 8.059, 9.333], [4.852, 3.102, 2.249], [6.304, 7.039, 4.284], [8.783, 1.3, 1.998], [4.593, 3.455, 5.085]], "B": [[6.121, 7.194, 7.122], [3.118, 2.185, 0.487], [6.023, 4.481, 0.053], [4.003, 3.979, 9.521]], "N": [[7.321, 4.429, 9.925], [3.291, 9.425, 8.532], [5.945, 7.982, 8.347], [8.869, 2.848, 0.989], [0.339, 8.185, 7.981], [0.534, 5.38, 8.45], [3.036, 6.921, 7.085], [8.836, 6.785, 9.085], [5.724, 0.159, 7.766], [8.84, 9.937, 3.968], [0.367, 2.774, 7.261], [8.461, 9.626, 9.038], [8.469, 2.375, 8.525], [3.991, 2.575, 9.929], [3.133, 7.475, 4.235], [9.712, 5.64, 6.544], [5.175, 1.231, 2.131], [6.97, 8.035, 2.836], [7.613, 1.106, 6.201], [7.798, 3.826, 5.773], [6.096, 10.143, 4.392], [4.761, 1.565, 5.073], [6.795, 1.503, 10.218], [2.99, 4.547, 8.649], [10.376, 0.37, 1.831], [7.227, 7.057, 0.451], [8.15, 1.941, 3.612], [3.078, 3.079, 1.672], [2.598, 5.845, 2.011], [5.455, 7.384, 5.839]], "O": [[2.127, 6.879, 10.01], [9.813, 8.212, 2.154], [3.747, 9.445, 5.992], [4.947, 4.898, 9.877], [6.028, 2.785, 7.647], [0.589, 9.837, 9.999], [4.467, 4.529, 6.423], [3.486, 10.104, 3.38], [8.43, 4.47, 3.14], [10.21, 1.273, 5.179], [9.218, 5.62, 1.088], [3.556, 4.458, 3.988], [7.384, 10.477, 1.78], [5.508, 9.861, 10.336], [3.4, 1.41, 7.452], [2.36, 1.006, 0.509], [0.428, 4.043, 2.501], [5.171, 6.296, 3.034], [1.842, 4.667, 6.17], [0.202, 1.827, 10.014], [4.344, 7.528, 0.713], [1.288, 4.429, 0.239], [7.802, 6.308, 4.677], [5.92, 3.597, 3.818], [10.291, 0.488, 7.83], [2.197, 8.472, 1.771], [1.657, 0.119, 6.324], [5.929, 4.083, 1.317], [0.997, 9.32, 3.85], [7.104, 6.192, 7.158]], "Si": [[1.757, 5.249, 9.521], [3.557, 5.977, 3.427], [4.771, 0.513, 3.663], [10.23, 9.576, 2.924], [3.061, 10.429, 7.125], [6.045, 0.527, 0.838], [8.677, 0.9, 4.807], [7.493, 2.683, 7.006], [7.295, 9.615, 3.304], [8.098, 5.528, 6.043], [0.796, 0.59, 0.429], [10.122, 9.496, 8.761], [2.469, 8.844, 3.359], [3.817, 7.8, 5.833], [1.9, 4.273, 1.751], [7.556, 3.447, 4.061], [7.853, 2.836, 10.182], [3.158, 5.206, 7.052], [0.443, 4.513, 6.964], [10.063, 6.658, 7.972], [10.133, 2.029, 8.574], [2.805, 7.199, 0.981], [5.951, 0.534, 5.908], [0.543, 1.225, 6.487], [8.185, 5.828, 10.261], [9.452, 4.155, 1.915], [5.009, 9.359, 8.747]]}}, "notes_on_the_results": {"known_limit": "Over the 6 cells of amorphous Si₆₅Al₂₅B₁₀ oxynitride with 50% N, 4 of the 24 B atoms have only two neighbours. The learned potential's fast quench often leaves such atoms, so boron's coordination here, and the properties that depend on it, needn't be a real glass's."}, "run_times": ["melt and quench on the learned potential PET-MAD-S 1.6 (with VASP's single points, to correct its pressure), 6 runs (98 to 101 atoms): 4,175 to 7,965 s each on 4 vCPUs (AMD EPYC).", "r²SCAN+rVV10 relaxation in VASP, 6 runs (98 to 101 atoms): 170 to 438 s each on 16 vCPUs (AMD EPYC, Intel Xeon).", "r²SCAN response to a field in VASP, 4 runs (98 to 101 atoms): 603 to 1,260 s each on 16 vCPUs (AMD EPYC, Intel Xeon).", "r²SCAN+rVV10 force constants in VASP, 4 runs (98 to 101 atoms): 362 to 606 s each on 16 vCPUs (AMD EPYC, Intel Xeon).", "r²SCAN+rVV10 elastic constants in VASP, 6 runs (98 to 101 atoms): 465 to 1,484 s each on 16 vCPUs (AMD EPYC, Intel Xeon).", "HSE06 levels in VASP, 4 runs (98 to 101 atoms): 53 to 121 s each on 16 vCPUs (AMD EPYC).", "r²SCAN optical spectrum in VASP, 4 runs (98 to 101 atoms): 380 to 701 s each on 16 vCPUs (AMD EPYC, Intel Xeon)."]}